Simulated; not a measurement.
{"formula": "RhPt7Cu4", "space_group": "P-3m1", "property": "magnetic ground state among collinear orders", "method": {"name": "r²SCAN", "program": "dft", "known_error": "On metals with no moment on V to Ni or in an f shell in our tests, it told rightly whether a magnet has a net moment or is an antiferromagnet in 4 of 7, gave moments to 7 of 18 that have no magnetic order, and made weak magnets' moments several times too large. Its competing phases and elements may have used any of our builds. Put on one zero, their energies agreed within 0.13 meV per atom in nine of ten, but about one magnetic run in fifty ended in another state."}, "notes": ["The moments are spins alone, and a site's is that within a sphere whose radius is about 0.4 of its atom's shortest bond.", "A label such as Pt2 counts that element's sites, in the structure's order.", "The values with spin–orbit coupling rest on a further run, with no atom moved and the spins started along c. All the others leave it out.", "The magnetic orders were compared without spin–orbit coupling, which is strong on Rh, and can change which is lowest.", "r²SCAN can give a metal moments that are too large, or that the real one lacks, and can choose the wrong order."], "caution": "Some of these results are doubtful; see the notes after them.", "values": {"magnetic_order": "ferromagnetic", "kind_of_order_is_decided_in_this_method": true, "net_moment_μB_per_formula_unit": 1.11, "magnetisation_T": 0.076, "site_moments_μB": {"Rh": 0.61, "Pt2": 0.04, "Pt3": 0.17, "Cu2": 0.03}, "spin_polarisation_at_fermi_level_percent": -5, "with_spin_orbit": {"sizes_of_spin_moments_μB": {"Rh": 0.69, "Pt": {"from": 0.0, "to": 0.19}}, "net_spin_moment_μB_per_formula_unit": 1.15}, "without_it_on_the_same_k_points": {"sizes_of_spin_moments_μB": {"Rh": 0.83, "Pt": {"from": 0.0, "to": 0.24}}, "net_spin_moment_μB_per_formula_unit": 1.45}, "list_of_orders": [{"order": "parallel spins", "energy_meV_per_magnetic_atom": 0}, {"order": "spins opposed in 1/3 of the Rh–Rh pairs at 2.73 Å and none at 26.23 Å (0.3 μB on Rh)", "energy_meV_per_magnetic_atom": 12.3}, {"order": "no moments", "energy_meV_per_magnetic_atom": 25}, {"order": "spins opposed in none of the Rh–Rh pairs at 2.73 Å and all at 26.23 Å (0.4 μB on Rh)", "energy_meV_per_magnetic_atom": 57}]}, "structure": {"cell": {"a": 2.722, "c": 26.304}, "sites": [["Rh", "1a", 0, 0, 0], ["Pt", "1b", 0, 0, 0.5], ["Pt", "2c", 0, 0, 0.2468], ["Pt", "2d", "1/3", "2/3", 0.0863], ["Pt", "2d", "1/3", "2/3", 0.3391], ["Cu", "2d", "1/3", "2/3", 0.5809], ["Cu", "2d", "1/3", "2/3", 0.8332]], "relaxed_in": "r²SCAN", "starting_structure": "a calculated one from the Alexandria database"}, "ground_state": {"method": "r²SCAN", "program": "dft", "energy_above_hull_meV_per_atom": 31}, "notes_on_the_results": {"notes": ["By their coarse meshes of k-points, the list's energies can be several meV off.", "The polarisation is averaged over about 0.1 eV, and is negative since it favours the minority spin.", "This is the lowest state found from eight collinear starts. The list's distances and energies, per Rh, are from rougher runs with fewer k-points, on the structure relaxed from parallel spins. With the two compared states relaxed and with the full k-points, the best other state, which has no moments, lies 18.6 meV per Rh higher. An order that turns over less often, as with two layers up and two down, or unevenly, as with one spin in four, lies closer to parallel spins, at +17.4 meV per Rh with the full k-points, but isn't counted as the best other state. The list leaves out further states, from +59 up."]}}